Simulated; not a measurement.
{"formula": "BaTi5O11", "space_group": "P2_1/c", "property": "point defect", "of": {"defect": "Ti vacancy", "site": ["Ti", "4e", 0.4906, 0.1743, 0.07]}, "method": {"name": "HSE06 supercell at one k-point, with the atoms relaxed from where r²SCAN left them after a search in PBEsol, and corrected for its size, with r²SCAN's changes of energy in a larger supercell of 272 atoms", "program": "VASP 6.6.1, with our DFT code for the band gap and the permittivities, and pydefect 0.10.1 for the correction", "known_error": "This sort of defect wasn't checked systematically, but donors' levels deeper than 0.1 eV were 0.3 eV from measured ones on average, and anion vacancies' 0.5 eV; those tests had no larger supercell and no relaxation in the hybrid."}, "notes": ["At a charge of −2 or above, the vacancy's holes can bond the anions around it in many ways. So further starting structures brought those anions together, or moved one towards the empty site. The most promising new structures, if any, were also relaxed in r²SCAN, and count where it finds them clearly lower. A still lower one isn't ruled out.", "Only the nearest neighbours are listed, so longer bonds may be left out. An element's sites are numbered in the order in which the structure lists them.", "In such a compound of Ti, HSE06's gap may be too wide as well as too narrow, and the levels' depths err with it.", "The remaining notes are on the crystal's structure and ground state.", "In a wide-gap oxide of Ti, V, Nb, Ta, Mo or W, the gap in r²SCAN is typically 0 to 15% below the measured edge of absorption, by our tests."], "caution": "Some of these results are doubtful; see the notes after them.", "structure": {"cell": {"a": 7.545, "b": 14.091, "c": 9.939, "beta": 130.28}, "sites": [["Ba", "4e", 0.0344, 0.0823, 0.2346], ["Ti", "4e", 0.0239, 0.661, 0.6559], ["Ti", "4e", 0.2395, 0.1758, 0.6894], ["Ti", "4e", 0.295, 0.6611, 0.0512], ["Ti", "4e", 0.4764, 0.5095, 0.7314], ["Ti", "4e", 0.4906, 0.1743, 0.07], ["O", "4e", 0.0195, 0.6037, 0.84], ["O", "4e", 0.0123, 0.7477, 0.0063], ["O", "4e", 0.2114, 0.5716, 0.6713], ["O", "4e", 0.2346, 0.2394, 0.8709], ["O", "4e", 0.2474, 0.0871, 0.0254], ["O", "4e", 0.2666, 0.7412, 0.8749], ["O", "4e", 0.2809, 0.0833, 0.5835], ["O", "4e", 0.2991, 0.5909, 0.2281], ["O", "4e", 0.4799, 0.2412, 0.2428], ["O", "4e", 0.4988, 0.0979, 0.9119], ["O", "4e", 0.5063, 0.5745, 0.1065]], "relaxed_in": "r²SCAN", "starting_structure": "a measured one from the Crystallography Open Database"}, "values": {"host_band_gap_eV": 4.37, "stable_charges": null, "transition_levels": [{"charges": "+2/0", "above_valence_band_eV": 1.15, "below_conduction_band_eV": 3.21}, {"charges": "0/-1", "above_valence_band_eV": 1.56, "below_conduction_band_eV": 2.8}, {"charges": "-1/-4", "above_valence_band_eV": null, "below_conduction_band_eV": null}]}, "ground_state": {"method": "r²SCAN", "program": "our DFT code", "energy_above_hull_meV_per_atom": 1, "magnetic_order": "none"}, "notes_on_the_results": {"notes": ["Charges from +2 to −4 were calculated, in a supercell of 136 atoms whose images lie 9.9 Å apart. There, at one mean-value k-point, away from Γ, VASP relaxed 231 defect structures with PBEsol, and then, with r²SCAN, the best at each charge that the defect held. A relaxation stops, often at its first step in the second functional, once it is predicted to gain under 4 meV more in the first or 8 meV in the second, and that gain is counted. One that runs out of steps may have up to 50 meV left. The size correction (after Kumagai and Oba) uses a static permittivity of 41 to 60 by axis. Each of three sites of Ti had its own search through the charges. The numbers here are for the site Ti5, on which the defect costs least in r²SCAN, to within 0.1 eV, in mid-gap. Of the five sites that Ti has, only three were calculated.", "VASP then relaxed the perfect cell and seven of the defect's structures in HSE06, on the same lattice. The perfect cell's atoms moved by up to 0.05 Å, which gained 0.20 eV, and the defect's structures were given the same moves beforehand. The valence-band top is the perfect cell's highest level, moved by r²SCAN's step from its k-point to the true top. The gap of 4.37 eV is HSE06's by our DFT code on r²SCAN's structure, plus the 0.08 eV by which relaxing widened it at the cell's k-point.", "The study in r²SCAN has these doubts. The closed shell at a charge of −2 came out unstable beside a stable open one, from whose structure it wasn't started. So a lower form or spin of it may have been missed, and its energy and levels aren't settled. The hybrid started only from its structures, so a level beside a charge of −2 isn't settled here either.", "With r²SCAN, VASP also relaxed the states that are stable or nearly so in a larger supercell, of 272 atoms whose images lie 15.3 Å apart, and corrected them likewise. That changed their energies by −0.03 eV at +2, +0.02 eV at +1, −0.01 eV at 0, +0.04 eV at −1, +0.01 eV at −2, +0.03 eV at −3 and +0.13 eV at −4. HSE06 wasn't run in that cell, and its energies at those charges are given the same changes.", "As the Fermi level rises through the gap, the defect's charge seems to go from +2 to 0, then −1, then −4. (+2/0) lies 1.15 eV above the valence-band top and 3.21 eV below the conduction-band bottom. It takes more than one electron at once, but there the charge +1 lies 0.08 eV higher, so near that a negative U isn't shown. (0/−1) lies 1.56 eV above the valence-band top and 2.80 eV below the conduction-band bottom. (−1/−4) isn't settled, and came out 1.84 eV above the valence-band top and 2.52 eV below the conduction-band bottom. It takes more than one electron at once (negative U), and there the charge −2 lies 0.31 eV higher and −3 lies 0.38 eV higher.", "Counting from the valence-band top, the study from r²SCAN's energies, in HSE06's gap of 4.29 eV on r²SCAN's structure, has (+2/0) at 1.00 eV; (0/−1) at 1.45 eV; (−1/−4) at 1.67 eV. Not all of that study's levels are settled.", "At a charge of −4, its 6 nearest O (at first 1.87 to 2.01 Å away) move about 0.15 Å outwards. At a charge of −1, with one unpaired electron and 94% of the atoms' spin on two O, its 6 nearest O (at first 1.87 to 2.01 Å away) move by up to 0.3 Å outwards and 0.3 Å inwards, and two O have formed a bond of 1.31 Å. At a charge of 0, one O atom nearby moves 1.7 Å, and then has 2 O at 1.42 Å. At a charge of +2, one O atom nearby moves 2.3 Å, into the empty site, and then has 2 O at 1.37 to 1.54 Å, and 4 atoms have between them formed 3 O–O bonds of 1.37 to 1.54 Å.", "At a charge of −2 it can rearrange, but the best such structure that was found misses being stable by 0.31 eV where it comes nearest: its 6 nearest O (at first 1.87 to 2.01 Å away) move about 0.1 Å outwards, and two O have formed a bond of 1.45 Å.", "The defect's own relaxation in HSE06 gained 0.19 eV at +2, 0.08 eV at +1, 0.07 eV at 0, 0.07 eV at −1, 0.07 eV at −2, 0.06 eV at −3 and 0.05 eV at −4.", "The following capture's numbers are only for information, and aren't settled, since one of its two states isn't counted as stable. At a charge of −1 the defect can capture an electron from the conduction-band bottom, which frees 2.22 eV. The atoms then rearrange, by 9.6 amu^½ Å in mass-weighted distance, and give 1.57 eV to phonons, so the emission peaks at 0.65 eV. Of that relaxation, 0.31 eV is the correction for the cell's size, mostly for the ions' polarisation beyond it. The motion and its forces are only those within the cell. An atom moves by 1.5 Å or more, so that distance is too long if a like site lies nearer. By the forces that set off that motion, the phonons' mean energy is 85 meV, and so the Huang–Rhys factor is 18. That makes the band 0.86 eV wide at half its height in the cold, and 0.89 eV at 300 K. The two states' parabolas cross 0.07 eV up, which is the classical barrier to capture without light. Any error in HSE06's gap passes into these energies. This capture is at the level (−1/−2), 2.15 eV above the valence-band top and 2.22 eV below the conduction-band bottom. That isn't among the levels above, since the state at a charge of −2 misses being stable by 0.31 eV where it comes nearest. In that state, its 6 nearest O (at first 1.87 to 2.01 Å away) move about 0.1 Å outwards, and two O have formed a bond of 1.45 Å.", "The levels on the other sites are only for information, and are from r²SCAN's energies in the first supercell, counted from HSE06's valence-band top. On Ti3 it costs 0.42 eV more in mid-gap, and has (+2/+1) at 0.64 eV; (+1/0) at 1.35 eV; (0/−1) at 1.35 eV; (−1/−4) at 1.93 eV, though that isn't settled. On Ti4 it costs 1.20 eV more in mid-gap, and has (+4/+3) at 0.83 eV; (+3/+1) at 1.14 eV; (+1/0) at 1.63 eV; (0/−4) at 1.98 eV. On Ti3 the levels aren't settled, since at a charge of 0 a run didn't finish or didn't settle. Another site is within 0.1 eV of the cheapest somewhere in the gap, and its donor, acceptor and deepest levels may differ from the reported site's by over 0.25 eV, so the real crystal may have both sites' levels. So a lower state on another site may have been missed."]}, "run_times": {"this_property": ["Our DFT code, r²SCAN single point (68 atoms, 12 k-points): 27 s on 4 vCPUs (Intel Xeon 6975P-C).", "Our DFT code, HSE06 single point with band energies (68 atoms, 8 k-points, bands at 4 k-points): 9.8 min on 32 vCPUs (Intel Xeon).", "Our DFT code, r²SCAN single point with band energies (68 atoms, 24 k-points, bands at 4 k-points): 56 s on 4 vCPUs (AMD EPYC 9R45).", "Our DFT code, r²SCAN DFPT Γ-point phonons, permittivity and Born charges with their ground state (68 atoms, 12 k-points, further k-points of its own for the field's response): 8.8 min on 16 vCPUs (AMD EPYC).", "pydefect, finite-size charge corrections, 219 runs: 2 to 4 s each on 4 vCPUs, summing to 10 min.", "Its runs, timed or not, include those on the perfect crystal, and the semilocal search for the defect's structures."]}}